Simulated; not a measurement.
{"formula": "C6H8Cl2O4Pb2", "space_group": "P2_1/c", "property": "refractive index and optical absorption", "method": {"name": "r²SCAN with spin–orbit coupling, by independent particles, with the shift that would give HSE06's gap without the coupling, and without excitons, local fields or phonons", "program": "dft", "known_error": "In our tests it missed 15 measured gaps of compounds of Tl, Pb or Bi by 0.4 eV on average, mostly too low, and eight refractive indices were 4% too high."}, "notes": ["Each transition is smeared by 0.1 eV, which limits how well an onset is placed.", "Local fields, which are strong in a molecule or a molecular ion, would lower the index most along its bonds, and can halve the birefringence, though they hardly changed a carbonate's.", "In our tests on five halides of Tl or Pb, HSE06's gap with the coupling was 0.4 to 1.0 eV narrower than the measured one.", "The remaining notes are on the crystal's structure and ground state.", "The gap in r²SCAN+rVV10 is typically 20 to 30% too narrow, by our tests.", "With spin–orbit coupling a gap in r²SCAN+rVV10 is usually too narrow, so it needn't be nearer the real one than the gap without."], "structure": {"cell": {"a": 4.166, "b": 27.724, "c": 5.542, "beta": 129.88}, "sites": [["Pb", "4e", -0.026, 0.1751, 0.1742], ["H", "4e", 0.0305, 0.5412, 0.1987], ["H", "4e", 0.1396, 0.5397, 0.7013], ["H", "4e", 0.2511, 0.0701, 0.8261], ["H", "4e", 0.4563, 0.5141, 0.2602], ["C", "4e", 0.0728, 0.5576, 0.8408], ["C", "4e", 0.1257, 0.5231, 0.0775], ["C", "4e", 0.3364, 0.6025, 0.9782], ["O", "4e", 0.4506, 0.6219, 0.8367], ["O", "4e", 0.4482, 0.6195, 0.2349], ["Cl", "4e", 0.0877, 0.2133, 0.7309]], "relaxed_in": "r²SCAN+rVV10", "starting_structure": "a measured one from the Crystallography Open Database"}, "values": {"refractive_index_at_long_wavelengths": 1.95, "electronic_permittivity": 3.82, "refractive_index_at_589_nm": 2.01, "refractive_index_at_589_nm_by_polarisation": {"perpendicular to the bc plane": 1.94, "along b": 1.96, "along c": 2.13}, "birefringence_at_long_wavelengths": 0.163, "birefringence_at_589_nm": 0.184, "abbe_number": 23, "onset_of_direct_absorption_at_1_per_μm_eV": 4.5, "onset_above_band_gap_eV": 0.14, "onset_of_direct_absorption_at_10_per_μm_eV": 4.56, "direct_absorption_at_589_nm_per_μm": 0, "efficiency_of_an_ideal_solar_cell_0.5_μm_thick_by_direct_absorption_percent": 0.0}, "ground_state": {"method": "r²SCAN+rVV10", "program": "dft", "energy_above_hull_meV_per_atom": 83, "magnetic_order": "none"}, "notes_on_the_results": {"notes": ["Every transition is moved up by 0.65 eV, which without the coupling would make the least direct gap 5.10 eV, as in HSE06. The coupling narrows r²SCAN's least direct gap by 0.60 eV, to 3.85 eV, which the shift makes 4.50 eV. It narrows r²SCAN's band gap by 0.58 eV, and the same change turns the 4.95 eV in HSE06 into 4.37 eV.", "Up to 12 eV, the mean ε₂, smoothed, has peaks of 3.5 at 5.1 eV, 4.7 at 5.9 eV and 3.8 at 7.2 eV.", "Without the coupling, by the same functional and shift, absorption would reach 1 per μm at 5.10 eV, which is 0.15 eV above its band gap of 4.95 eV; the index at 589 nm would be 1.97; the Abbe number would be 28.1; a film's efficiency would be 0.0%."]}, "run_times": {"this_property": ["r²SCAN single point, 2 runs (44 atoms): 15 s (28 k-points) and 21 s (84 k-points) on 16 vCPUs (AMD EPYC).", "r²SCAN single point with band energies, 4 runs (44 atoms, 28 k-points): from 14 s (bands at 20 k-points) to 24 s (bands at 87 k-points) on 16 vCPUs (AMD EPYC), summing to 73 s.", "HSE06 single point with band energies (44 atoms, 20 k-points, bands at 8 k-points): 44 s on 32 vCPUs (AMD EPYC).", "r²SCAN+SOC single point with band energies (44 atoms, 28 k-points, with a search for the band edges over many further k-points): 50 s on 16 vCPUs (AMD EPYC).", "r²SCAN+SOC single point with independent-particle optics (44 atoms, 54 k-points, 432-point k-mesh for the optics, 228 empty bands): 82 min on 32 vCPUs (AMD EPYC).", "r²SCAN single point with independent-particle optics, 2 runs (44 atoms, 114 empty bands): 4.7 min (54 k-points, 432-point k-mesh for the optics) and 6.4 min (45 k-points) on 16 vCPUs (AMD EPYC).", "Together these used 48 vCPU-hours."]}}